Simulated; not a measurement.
{"formula": "CoFeTi4S8", "space_group": "P-1", "property": "electric field gradients and quadrupole couplings", "method": {"name": "r²SCAN", "program": "dft", "known_error": "In our tests on 74 crystals, none a known magnet or with a U, 83 quadrupole couplings lay typically 10% from the measured ones, but small ones can be far off, and in four salts with nearly degenerate d orbitals Fe's Mössbauer splittings were mostly 1.6 to 3 times too large."}, "notes": ["The gradients are for atoms at rest. Vzz is the tensor's principal value of largest size. A coupling is the size of eQVzz/h, for the isotope's tabulated quadrupole moment Q (Stone, IAEA, INDC(NDS)-0833, 2021). A site's number counts its element's sites in the structure's order.", "The gradients are those of the magnetic state, whose order, uneven filling of the orbitals or slight distortion can give a site a gradient or an asymmetry that the structure's symmetry forbids. Where it makes a site's atoms differ, the largest is given. An NQR line leaves out the hyperfine field of that order, which would split it.", "The remaining notes are on the crystal's structure and ground state.", "Without a U, r²SCAN can turn an insulating sulfide or selenide with moments into a metal, as r²SCAN did GaV₄S₈ in our tests, though most such metals had no gap in HSE06 either.", "r²SCAN can give a metal moments that are too large, or that the real one lacks, and can choose the wrong order."], "structure": {"cell": {"a": 5.959, "b": 6.676, "c": 6.845, "alpha": 75.15, "beta": 90.02, "gamma": 63.37}, "sites": [["Co", "1a", 0, 0, 0], ["Fe", "1b", 0, 0, 0.5], ["Ti", "2i", 0.2693, 0.4902, 0.6276], ["Ti", "2i", 0.2674, 0.4907, 0.1269], ["S", "2i", 0.0375, 0.2553, 0.688], ["S", "2i", 0.0377, 0.2542, 0.1848], ["S", "2i", 0.4498, 0.7588, 0.5603], ["S", "2i", 0.4476, 0.759, 0.0602]], "relaxed_in": "r²SCAN", "starting_structure": "a calculated one from the Materials Project"}, "values": {"sites": {"Co": {"Vzz_1e21_V_per_m2": 2.31, "asymmetry": 0.8, "Vzz_axis": "at 57° to its shortest bond (to S)", "isotope": "59Co", "quadrupole_coupling_size_MHz": 23.4, "highest_NQR_line_MHz": 4.68}, "Fe": {"Vzz_1e21_V_per_m2": 11.4, "asymmetry": 0.56}, "Ti1": {"Vzz_1e21_V_per_m2": -2.76, "asymmetry": 0.06, "isotope": "49Ti", "quadrupole_coupling_size_MHz": 16.5, "highest_NQR_line_MHz": 3.53}, "Ti2": {"Vzz_1e21_V_per_m2": -2.11, "asymmetry": 0.07, "isotope": "49Ti", "quadrupole_coupling_size_MHz": 12.6, "highest_NQR_line_MHz": 2.69}, "S1": {"Vzz_1e21_V_per_m2": -2.67, "asymmetry": 0.22, "isotope": "33S", "quadrupole_coupling_size_MHz": 4.48, "highest_NQR_line_MHz": 2.26}, "S2": {"Vzz_1e21_V_per_m2": -2.6, "asymmetry": 0.24, "isotope": "33S", "quadrupole_coupling_size_MHz": 4.35, "highest_NQR_line_MHz": 2.2}, "S3": {"Vzz_1e21_V_per_m2": 2.05, "asymmetry": 0.37, "isotope": "33S", "quadrupole_coupling_size_MHz": 3.44, "highest_NQR_line_MHz": 1.76}, "S4": {"Vzz_1e21_V_per_m2": 2.22, "asymmetry": 0.37, "isotope": "33S", "quadrupole_coupling_size_MHz": 3.73, "highest_NQR_line_MHz": 1.91}}}, "ground_state": {"method": "r²SCAN", "program": "dft", "energy_above_hull_meV_per_atom": 11, "magnetic_order": "ferrimagnetic"}, "notes_on_the_results": {"notes": ["By Löwdin's projections, Co's d orbitals hold 7.73 electrons, and dxy + dx²−y² − (dxz + dyz)/2 − dz² is +0.10, with z along the axis of Vzz. These counts move charge from anions to cations, so they compare only between sites with like neighbours, and to about 0.03 electron. A positive imbalance makes Vzz more positive, but uneven p orbitals, which aren't counted, often outweigh it.", "At Fe, Ti1, Ti2, S1, S2, S3 and S4, a coarser mesh of k-points may change the gradient by up to a quarter, or by 0.04 × 10²¹ V/m² where it is small."]}, "run_times": {"this_property": ["r²SCAN single point with electric field gradients, 2 runs (14 atoms, spin-polarised): 1.8 min (448 k-points) and 3.2 min (900 k-points) on 16 vCPUs (AMD EPYC).", "r²SCAN single point (14 atoms, 480 k-points, spin-polarised): 1.8 min on 16 vCPUs (AMD EPYC).", "Together these used 1.8 vCPU-hours."]}}